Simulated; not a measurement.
{"formula": "NaGdPd2F8", "space_group": "I422", "property": "band gap", "method": {"name": "HSE06, without phonons or spin–orbit coupling", "program": "dft", "known_error": "We have no test on such crystals, and in our tests on nine compounds of Pd, Pt or Ir without moments, none an oxide, fluoride or chloride, HSE06 missed the measured gap by 0.3 eV on average, either way."}, "notes": ["The least direct gap is taken within one spin.", "HSE06 with spin–orbit coupling isn't set up here for magnets.", "Coordinates of k are in the reciprocal axes of the conventional cell.", "The remaining notes are on the crystal's structure and ground state.", "r²SCAN can choose the wrong magnetic order, or give one to a crystal that really has none."], "caution": "The crystal's structure or ground state is in some doubt; see the notes after the results.", "structure": {"cell": {"a": 5.535, "c": 10.557}, "sites": [["Na", "2a", 0, 0, 0], ["Gd", "2b", 0, 0, 0.5], ["Pd", "4d", 0, 0.5, 0.25], ["F", "16k", 0.1691, 0.3162, 0.6145]], "relaxed_in": "r²SCAN", "starting_structure": "a calculated one, made by putting other elements into a structure from the Materials Project or the Crystallography Open Database and relaxing it with the learned potential PET-OMat"}, "values": {"band_gap_eV": 3.35, "gap_type": "indirect, but nearly direct", "valence_top_at": "zone-boundary point k = (0, 0, 1)", "conduction_bottom_at": "zone-boundary point k = (0.5, 0.5, 0)", "least_direct_gap_eV": 3.36, "least_direct_gap_at": "zone-boundary point k = (0.5, 0.5, 0)", "band_gap_with_spin_orbit_eV": null}, "ground_state": {"method": "r²SCAN", "program": "dft", "energy_above_hull_meV_per_atom": 27, "band_gap_eV": 1.41, "magnetic_order": "ferromagnetic", "kind_of_order_is_decided_in_this_method": false}, "notes_on_the_results": {"notes": ["Both edges belong to the majority spin.", "The remaining notes are on the crystal's structure and ground state.", "The magnetic order is undecided, since the lowest states are too close to rank with confidence."]}, "run_times": {"this_property": ["HSE06 single point with band energies (12 atoms, 75 k-points, bands at 4 k-points, spin-polarised): 54 s on 16 vCPUs (AMD EPYC)."]}}